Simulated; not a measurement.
{"formula": "Zn2In2Ga15", "space_group": "R-3m", "property": "orbital make-up of the electronic states", "method": {"name": "r²SCAN, with Löwdin's projections of the states", "program": "our DFT code", "known_error": "In our tests on 61 crystals, our DFT code and VASP agreed within 0.05 eV on a centre and 1 point on a share nine times in ten, but another choice of orbitals often changes a share by 10 to 60% of itself, and typically moves a centre by 0.1 eV, or by 0.3 for an early metal's d and 0.7 for a metal's p."}, "notes": ["Our DFT code projects the states on free atoms' orbitals, made orthogonal by Löwdin's method, and our own script averages over energy, so counts and shares are approximate.", "A shell's centre is the mean energy of the middle 80% of its filled states, over all its element's atoms, and its marks are the means around their 10% and 90% points. Its count includes its share of the bonds, so a formally empty shell has one too.", "In our tests against measurement (in arXiv:1505.05245 and arXiv:2007.11150), r²SCAN put the d states of Zn and Cd 1.6 to 3.2 eV too high.", "Energies are from the Fermi level, and states are counted down to −17 eV. A shell may have gaps between its marks, so its centre is a mean and needn't be a level. Weight in a distant band can pull a mark far out, and the centre too.", "Densities of states are of both spins, and are converged to about 5%, except beside narrow peaks and in dips. Those at the Fermi level are averaged over about 0.1 eV, so beside a steep edge they take in its tail.", "The rest of the states lies in shells that aren't named, such as most elements' outer s, or in no orbital, as between the atoms. Most metals' empty p shells aren't projected on, so their neighbours' counts and shares take in part of that weight.", "These states are calculated without spin–orbit coupling, which would split In 5p."], "caution": "The crystal's structure or ground state is in some doubt; see the notes after the results.", "values": {"filled_shells": {"Zn 3d": {"electrons_per_atom": 10.0, "centre_eV": -7.71, "lower_mark_eV": -8.0, "upper_mark_eV": -7.4}, "In 5s": {"electrons_per_atom": 1.3, "centre_eV": -4.36, "lower_mark_eV": -8.3, "upper_mark_eV": -0.9}, "In 5p": {"electrons_per_atom": 1.6, "centre_eV": -3.72, "lower_mark_eV": -9.1, "upper_mark_eV": -0.6}, "Ga 4s": {"electrons_per_atom": 1.2, "centre_eV": -5.82, "lower_mark_eV": -10.0, "upper_mark_eV": -1.4}, "Ga 4p": {"electrons_per_atom": 2.0, "centre_eV": -3.95, "lower_mark_eV": -8.8, "upper_mark_eV": -0.6}}, "states_at_the_fermi_level_per_eV_per_atom": 0.4, "mean_states_per_eV_per_atom_in_ranges_from_the_fermi_level": {"−1.5 to 0 eV": 0.38, "−0.3 to 0 eV": 0.4, "0 to 0.3 eV": 0.39, "0 to 1.5 eV": 0.38}, "shares_at_the_fermi_level_percent": {"Ga 4p": 63, "Ga 4s": 19, "In 5p": 8, "In 5s": 4, "the rest": 6}, "states_at_the_fermi_level_per_eV_per_atom_of_its_element": {"Zn 3d": 0.011, "In 5s": 0.14, "In 5p": 0.3, "Ga 4s": 0.094, "Ga 4p": 0.32}}, "structure": {"cell": {"a": 9.409, "c": 14.599}, "sites": [["Zn", "6c", 0, 0, 0.1951], ["In", "6c", 0, 0, 0.3921], ["Ga", "9d", 0.5, 0, 0.5], ["Ga", "18f", 0.2674, 0, 0], ["Ga", "18h", 0.1713, 0.8287, 0.4394]], "relaxed_in": "r²SCAN", "starting_structure": "a calculated one from the Alexandria database"}, "ground_state": {"method": "r²SCAN", "program": "our DFT code", "energy_above_hull_meV_per_atom": 139, "magnetic_order": "none"}, "notes_on_the_results": {"notes": ["Within 1.5 eV of the Fermi level the density of states, per eV and atom and averaged over about 0.1 eV, is highest (0.46) at +1.40 eV. Within 1.5 eV of the Fermi level it is lowest (0.32) at +0.45 eV.", "The remaining notes are on the crystal's structure and ground state.", "The crystal's relaxation moved far from the starting structure."]}, "run_times": {"this_property": ["Our DFT code, r²SCAN single point with density of states (19 atoms, 5×5×5 k-mesh, 9×9×9 k-mesh for the density of states): 66 s on 16 vCPUs (Intel Xeon)."]}}